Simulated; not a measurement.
{"series": "Wet etching by water, with 3 further water molecules: Ge(SiH₃)–SiH₃, with H or F on the centre", "what_changes": "the number of F groups on the centre", "about": "These values are gathered from the members' own records, and the series may have further members that aren't given here. A pair of members is compared in the methods that have both. The methods disagree on it if two put it in opposite orders, each by more than any stated margin, and it's otherwise too close to tell if one is within that margin. Signs are counted likewise. A percentage is null where the mean size is within the margin. Agreement between methods doesn't show that they're right.", "quantities": [{"quantity": "the free-energy barrier at 25 °C, in kJ/mol, as the largest rise from the separate reactants, their complex or an intermediate", "methods_and_checks": ["Each cluster is a free molecule, whose name gives the bond that breaks after a dash, or as atoms 1 and 2 of its SMILES, and one step's rate isn't a film's etch rate. The functionals' values are def2-TZVPD single points by PySCF 2.15.1, in SMD water unless another continuum is named, on B3LYP-D4's structures, which a learned potential proposed, and with B3LYP-D4's vibrations. Any CCSD(T) is Psi4 1.11's DLPNO, with MP2's correction to the basis limit and ωB97M-V's solvation. The separate reactants are the cluster alone, and the etchant with its waters, each at 1 mol/L but for water, which is pure. Every method's barrier is along the path whose top is the lowest found by ωB97M-V, though it may start from a minimum beside that path, and every method's highest free energy is on that same path, which needn't be the lowest by the other methods. These calculations missed their check against measurements. ωB97M-V's barriers are 13 kJ/mol (17%) off on average for molecules in water, and order 49 of 53 clearly different pairs rightly, but its differences are about as far off as the measured ones are large. Against films' etch rates it's 27 kJ/mol (30%) off for Si, Ge and their compounds, and 44 (54%) too low for metals' oxides. It orders only 24 of 35 clear pairs of films rightly, and wrongly makes nitride faster than silica in dilute HF, and Ge slower than Si in H₂O₂."], "members": [{"member": "GeH₂(SiH₃)–SiH₃", "note": "Direct.", "ωB97M-V": 194.4, "PBE0-D3(BJ)": 195.4, "r²SCAN-D4": 197.2, "LC-ωPBE-D3(BJ)": 207.0, "CCSD(T)": 211.4, "ωB97M-V in C-PCM": 205.0}, {"member": "GeH(SiH₃)F–SiH₃", "note": "Associative.", "ωB97M-V": 163.7, "PBE0-D3(BJ)": 154.5, "r²SCAN-D4": 150.4, "LC-ωPBE-D3(BJ)": 169.7, "ωB97M-V in C-PCM": 177.4}, {"member": "Ge(SiH₃)F₂–SiH₃", "note": "Direct.", "ωB97M-V": 161.0, "PBE0-D3(BJ)": 153.2, "r²SCAN-D4": 149.7, "LC-ωPBE-D3(BJ)": 170.6, "ωB97M-V in C-PCM": 172.1}], "agreement": {"margin": 4.0, "all methods": {"on_each_member's_sign": {"agree": 3, "disagree": 0}, "on_each_pair's_order": {"agree": 2, "disagree": 0, "too_close_to_tell": 1}}, "PBE0-D3(BJ) against ωB97M-V": {"on_each_member's_sign": {"agree": 3, "disagree": 0}, "on_each_pair's_order": {"agree": 2, "disagree": 0, "too_close_to_tell": 1}, "mean_difference": -5.33, "mean_absolute_difference_as_percent_of_the_mean_size": 3.5, "mean_absolute_difference_in_changes_between_members_as_percent_of_their_mean_size": 30.5}, "r²SCAN-D4 against ωB97M-V": {"on_each_member's_sign": {"agree": 3, "disagree": 0}, "on_each_pair's_order": {"agree": 2, "disagree": 0, "too_close_to_tell": 1}, "mean_difference": -7.27, "mean_absolute_difference_as_percent_of_the_mean_size": 5.3, "mean_absolute_difference_in_changes_between_members_as_percent_of_their_mean_size": 48.2}, "LC-ωPBE-D3(BJ) against ωB97M-V": {"on_each_member's_sign": {"agree": 3, "disagree": 0}, "on_each_pair's_order": {"agree": 2, "disagree": 0, "too_close_to_tell": 1}, "mean_difference": 9.4, "mean_absolute_difference_as_percent_of_the_mean_size": 5.4, "mean_absolute_difference_in_changes_between_members_as_percent_of_their_mean_size": 19.8}, "ωB97M-V in C-PCM against ωB97M-V": {"on_each_member's_sign": {"agree": 3, "disagree": 0}, "on_each_pair's_order": {"agree": 2, "disagree": 0, "too_close_to_tell": 1}, "mean_difference": 11.8, "mean_absolute_difference_as_percent_of_the_mean_size": 6.8, "mean_absolute_difference_in_changes_between_members_as_percent_of_their_mean_size": 9.3}}}, {"quantity": "the path's highest free energy above the separate reactants at 25 °C, in kJ/mol", "methods_and_checks": ["Each cluster is a free molecule, whose name gives the bond that breaks after a dash, or as atoms 1 and 2 of its SMILES, and one step's rate isn't a film's etch rate. The functionals' values are def2-TZVPD single points by PySCF 2.15.1, in SMD water unless another continuum is named, on B3LYP-D4's structures, which a learned potential proposed, and with B3LYP-D4's vibrations. Any CCSD(T) is Psi4 1.11's DLPNO, with MP2's correction to the basis limit and ωB97M-V's solvation. The separate reactants are the cluster alone, and the etchant with its waters, each at 1 mol/L but for water, which is pure. Every method's barrier is along the path whose top is the lowest found by ωB97M-V, though it may start from a minimum beside that path, and every method's highest free energy is on that same path, which needn't be the lowest by the other methods. These calculations missed their check against measurements. ωB97M-V's barriers are 13 kJ/mol (17%) off on average for molecules in water, and order 49 of 53 clearly different pairs rightly, but its differences are about as far off as the measured ones are large. Against films' etch rates it's 27 kJ/mol (30%) off for Si, Ge and their compounds, and 44 (54%) too low for metals' oxides. It orders only 24 of 35 clear pairs of films rightly, and wrongly makes nitride faster than silica in dilute HF, and Ge slower than Si in H₂O₂."], "members": [{"member": "GeH₂(SiH₃)–SiH₃", "ωB97M-V": 194.4, "PBE0-D3(BJ)": 195.4, "r²SCAN-D4": 197.2, "LC-ωPBE-D3(BJ)": 207.0, "CCSD(T)": 211.4, "ωB97M-V in C-PCM": 205.0}, {"member": "GeH(SiH₃)F–SiH₃", "ωB97M-V": 163.7, "PBE0-D3(BJ)": 154.5, "r²SCAN-D4": 150.4, "LC-ωPBE-D3(BJ)": 169.7, "ωB97M-V in C-PCM": 177.4}, {"member": "Ge(SiH₃)F₂–SiH₃", "ωB97M-V": 161.0, "PBE0-D3(BJ)": 153.2, "r²SCAN-D4": 149.7, "LC-ωPBE-D3(BJ)": 170.6, "ωB97M-V in C-PCM": 172.1}], "agreement": {"margin": 4.0, "all methods": {"on_each_member's_sign": {"agree": 3, "disagree": 0}, "on_each_pair's_order": {"agree": 2, "disagree": 0, "too_close_to_tell": 1}}, "PBE0-D3(BJ) against ωB97M-V": {"on_each_member's_sign": {"agree": 3, "disagree": 0}, "on_each_pair's_order": {"agree": 2, "disagree": 0, "too_close_to_tell": 1}, "mean_difference": -5.33, "mean_absolute_difference_as_percent_of_the_mean_size": 3.5, "mean_absolute_difference_in_changes_between_members_as_percent_of_their_mean_size": 30.5}, "r²SCAN-D4 against ωB97M-V": {"on_each_member's_sign": {"agree": 3, "disagree": 0}, "on_each_pair's_order": {"agree": 2, "disagree": 0, "too_close_to_tell": 1}, "mean_difference": -7.27, "mean_absolute_difference_as_percent_of_the_mean_size": 5.3, "mean_absolute_difference_in_changes_between_members_as_percent_of_their_mean_size": 48.2}, "LC-ωPBE-D3(BJ) against ωB97M-V": {"on_each_member's_sign": {"agree": 3, "disagree": 0}, "on_each_pair's_order": {"agree": 2, "disagree": 0, "too_close_to_tell": 1}, "mean_difference": 9.4, "mean_absolute_difference_as_percent_of_the_mean_size": 5.4, "mean_absolute_difference_in_changes_between_members_as_percent_of_their_mean_size": 19.8}, "ωB97M-V in C-PCM against ωB97M-V": {"on_each_member's_sign": {"agree": 3, "disagree": 0}, "on_each_pair's_order": {"agree": 2, "disagree": 0, "too_close_to_tell": 1}, "mean_difference": 11.8, "mean_absolute_difference_as_percent_of_the_mean_size": 6.8, "mean_absolute_difference_in_changes_between_members_as_percent_of_their_mean_size": 9.3}}}, {"quantity": "the free energy of the whole reaction with the neutral reagent, between separate molecules with no explicit water at 25 °C, in kJ/mol", "methods_and_checks": ["Each cluster is a free molecule, whose name gives the bond that breaks after a dash, or as atoms 1 and 2 of its SMILES, and one step's rate isn't a film's etch rate. The functionals' values are def2-TZVPD single points by PySCF 2.15.1, in SMD water unless another continuum is named, on B3LYP-D4's structures, which a learned potential proposed, and with B3LYP-D4's vibrations. Any CCSD(T) is Psi4 1.11's DLPNO, with MP2's correction to the basis limit and ωB97M-V's solvation. The separate reactants are the cluster alone, and the etchant with its waters, each at 1 mol/L but for water, which is pure.", "Against eight measured equilibria, ωB97M-V's net reactions are 28 kJ/mol (109%) too favourable for the four in which HF replaces a borate's OH, and 6 (47%) off on average for the rest."], "members": [{"member": "GeH₂(SiH₃)–SiH₃", "ωB97M-V": -3.8, "PBE0-D3(BJ)": 12.1, "r²SCAN-D4": 2.0, "LC-ωPBE-D3(BJ)": 5.4, "CCSD(T)": 4.0, "ωB97M-V in C-PCM": -3.7}, {"member": "GeH(SiH₃)F–SiH₃", "ωB97M-V": -34.5, "PBE0-D3(BJ)": -19.5, "r²SCAN-D4": -31.5, "LC-ωPBE-D3(BJ)": -25.9, "CCSD(T)": -28.5, "ωB97M-V in C-PCM": -34.8}, {"member": "Ge(SiH₃)F₂–SiH₃", "ωB97M-V": -40.2, "PBE0-D3(BJ)": -25.7, "r²SCAN-D4": -38.2, "LC-ωPBE-D3(BJ)": -32.5, "CCSD(T)": -36.2, "ωB97M-V in C-PCM": -41.7}], "agreement": {"margin": 4.0, "all methods": {"on_each_member's_sign": {"agree": 2, "disagree": 0, "too_close_to_tell": 1}, "on_each_pair's_order": {"agree": 3, "disagree": 0}}, "PBE0-D3(BJ) against ωB97M-V": {"on_each_member's_sign": {"agree": 2, "disagree": 0, "too_close_to_tell": 1}, "on_each_pair's_order": {"agree": 3, "disagree": 0}, "mean_difference": 15.1, "mean_absolute_difference_as_percent_of_the_mean_size": 57.8, "mean_absolute_difference_in_changes_between_members_as_percent_of_their_mean_size": 3.8}, "r²SCAN-D4 against ωB97M-V": {"on_each_member's_sign": {"agree": 2, "disagree": 0, "too_close_to_tell": 1}, "on_each_pair's_order": {"agree": 3, "disagree": 0}, "mean_difference": 3.6, "mean_absolute_difference_as_percent_of_the_mean_size": 13.8, "mean_absolute_difference_in_changes_between_members_as_percent_of_their_mean_size": 10.4}, "LC-ωPBE-D3(BJ) against ωB97M-V": {"on_each_member's_sign": {"agree": 2, "disagree": 0, "too_close_to_tell": 1}, "on_each_pair's_order": {"agree": 3, "disagree": 0}, "mean_difference": 8.5, "mean_absolute_difference_as_percent_of_the_mean_size": 32.5, "mean_absolute_difference_in_changes_between_members_as_percent_of_their_mean_size": 4.1}, "CCSD(T) against ωB97M-V": {"on_each_member's_sign": {"agree": 2, "disagree": 0, "too_close_to_tell": 1}, "on_each_pair's_order": {"agree": 3, "disagree": 0}, "mean_difference": 5.93, "mean_absolute_difference_as_percent_of_the_mean_size": 22.7, "mean_absolute_difference_in_changes_between_members_as_percent_of_their_mean_size": 10.4}, "ωB97M-V in C-PCM against ωB97M-V": {"on_each_member's_sign": {"agree": 2, "disagree": 0, "too_close_to_tell": 1}, "on_each_pair's_order": {"agree": 3, "disagree": 0}, "mean_difference": -0.567, "mean_absolute_difference_as_percent_of_the_mean_size": 2.4, "mean_absolute_difference_in_changes_between_members_as_percent_of_their_mean_size": 4.4}}}]}